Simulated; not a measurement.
{"formula": "Ba4CaCu2Cr4F28", "space_group": "C2", "property": "magnetic ground state among collinear orders", "method": {"name": "r²SCAN+U (U = 3 eV on Cu and 1 eV on Cr)", "program": "dft", "known_error": "On oxides and halides with a U in our tests, it told rightly whether a magnet has a net moment or is an antiferromagnet in 158 of 184, missed measured ordered moments by 0.3 μB on average, and gave an order to 10 of 11 that really have none. Its competing phases and elements may have used any of our builds. Put on one zero, their energies agreed within 0.13 meV per atom in nine of ten, but about one magnetic run in fifty ended in another state."}, "notes": ["The moments are spins alone, and a site's is that within a sphere whose radius is about 0.4 of its atom's shortest bond.", "A label such as Cr1 counts that element's sites, in the structure's order.", "In our tests on five chlorides and bromides, the gap in r²SCAN with a U was up to 1.5 eV too narrow. We have tested no fluoride, whose gap may be several eV too narrow."], "caution": "Some of these results are doubtful; see the notes after them.", "structure": {"cell": {"a": 13.876, "b": 5.28, "c": 14.799, "beta": 91.52}, "sites": [["Ba", "4c", 0.1788, 0, 0.372], ["Ba", "4c", 0.1882, 0.12, 0.8717], ["Ca", "2a", 0, 0.6284, 0], ["Cu", "4c", 0.0059, 0.557, 0.2512], ["Cr", "4c", 0.1249, 0.0354, 0.6295], ["Cr", "4c", 0.1222, 0.0703, 0.1237], ["F", "4c", -0.007, 0.1139, 0.4073], ["F", "4c", 0.0074, 0.9834, 0.9069], ["F", "4c", 0.0522, 0.4937, 0.8628], ["F", "4c", 0.0649, 0.6137, 0.3614], ["F", "4c", 0.0777, 0.8626, 0.7318], ["F", "4c", 0.0864, 0.2516, 0.2308], ["F", "4c", 0.1227, 0.3507, 0.042], ["F", "4c", 0.1393, 0.7564, 0.5651], ["F", "4c", 0.1319, 0.3252, 0.7009], ["F", "4c", 0.1349, 0.779, 0.1997], ["F", "4c", 0.1598, 0.8557, 0.0256], ["F", "4c", 0.1816, 0.2165, 0.5366], ["F", "4c", 0.2467, 0.6329, 0.8464], ["F", "4c", 0.2458, 0.9811, 0.6798]], "relaxed_in": "r²SCAN+U (U = 3 eV on Cu and 1 eV on Cr)", "starting_structure": "a calculated one from the Materials Project"}, "values": {"magnetic_order": "ferrimagnetic", "kind_of_order_is_decided_in_this_method": false, "net_moment_μB_per_formula_unit": 8.0, "magnetisation_T": 0.17, "site_moments_μB": {"Cu": -0.79, "Cr1": 1.6, "Cr2": 2.38, "F3": -0.04, "F4": -0.07, "F12": 0.03}, "list_of_orders": [{"order": "spins opposed in all of the Cr2–Cu pairs at 3.59 Å, all of the Cr1–Cu pairs at 3.60 Å, none of the Cr2–Cr2 pairs at 4.92 Å, all of the Cr1–Cr1 pairs at 5.10 Å and all of the Cr1–Cu pairs at 5.38 Å", "energy_meV_per_magnetic_atom": -6.6}, {"order": "the ground state's order (spins opposed in all of the Cr2–Cu pairs at 3.59 Å, all of the Cr1–Cu pairs at 3.60 Å, none of the Cr2–Cr2 pairs at 4.92 Å, none of the Cr1–Cr1 pairs at 5.10 Å and all of the Cr1–Cu pairs at 5.38 Å)", "energy_meV_per_magnetic_atom": -6.6}, {"order": "spins opposed in all of the Cr2–Cu pairs at 3.59 Å, all of the Cr1–Cu pairs at 3.60 Å, all of the Cr2–Cr2 pairs at 4.92 Å, all of the Cr1–Cr1 pairs at 5.10 Å and all of the Cr1–Cu pairs at 5.38 Å", "energy_meV_per_magnetic_atom": -6.6}, {"order": "parallel spins", "energy_meV_per_magnetic_atom": 0}]}, "ground_state": {"method": "r²SCAN+U", "program": "dft", "energy_above_hull_meV_per_atom": 24}, "notes_on_the_results": {"notes": ["By their coarse meshes of k-points, the list's energies can be several meV off.", "The crystal's relaxation moved far from the starting structure.", "The magnetic order is undecided, since the lowest states are too close to rank with confidence. One of them has opposed spins and no net moment, and the values are for another. Spins are opposed in all of the Cr2–Cu pairs at 3.59 Å and in all of the Cr1–Cu pairs at 3.60 Å.", "This is the lowest state found from 42 collinear starts. The list's distances and energies, per Cu or Cr atom, are from rougher runs with fewer k-points, on the structure relaxed from parallel spins. With the full k-points, and relaxed only where that promised a gain, this state lies 6.6 meV per Cu or Cr atom below parallel spins. Relaxing this order promised next to no gain, so its structure is the one to which the parallel start relaxed. The list leaves out further states, from −6.5 up.", "The electrons with a U may settle in several states, and this is the lowest that a search found in this cell."]}}